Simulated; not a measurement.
{"formula": "RuRh2Pt9", "space_group": "P4/mmm", "property": "relaxed structure and formation energy", "method": {"name": "r²SCAN", "program": "dft", "known_error": "On alloys and other crystals with few anions or none in our tests, it missed measured formation enthalpies by 0.05 eV per atom and volumes by 1.5% on average. Its competing phases and elements may have used any of our builds. Put on one zero, their energies agreed within 0.13 meV per atom in nine of ten, but about one magnetic run in fifty ended in another state."}, "notes": ["A learned potential took the relaxation's first steps, and DFT finished it. No distortion of lower symmetry was looked for, except any that an order of spins or orbitals brings, so the crystal may be unstable against one.", "The values with spin–orbit coupling rest on a further run, with no atom moved and the spins started along c. All the others leave it out.", "The hull is built from a list of measured and predicted phases of these elements, in the same method. Most of those were relaxed by a learned potential and then loosely by DFT, which in a few left the potential's cell as it was.", "In our tests the cohesive energies of 22 transition metals missed by 0.4 eV per atom on average, and a compound carries its elements' errors in proportion.", "The states at the Fermi level are averaged over about 0.1 eV.", "A label such as Pt1 counts that element's sites, in the structure's order.", "The formation energy is relative to hcp Ru, fcc Rh and fcc Pt.", "Our list of phases has no other structure of this formula, so none was compared.", "The magnetic orders were compared without spin–orbit coupling, which is strong on Ru, and can change which is lowest.", "r²SCAN can give a metal moments that are too large, or that the real one lacks, and can choose the wrong order."], "values": {"formation_energy_eV_per_atom": 0.001, "energy_above_hull_meV_per_atom": 24, "cohesive_energy_eV_per_atom": 5.69, "band_gap_eV": 0.0, "states_at_fermi_level_per_eV_per_atom": 1.5, "unenhanced_sommerfeld_coefficient_mJ_per_K2_per_mol_of_atoms": 3.53, "density_g_per_cm3": 19.09, "volume_Å3_per_atom": 14.95, "magnetic_order": "antiferromagnetic", "kind_of_order_is_decided_in_this_method": true, "net_moment_μB_per_formula_unit": 0.0, "formation_energy_with_spin_orbit_eV_per_atom": -0.001, "band_gap_with_spin_orbit_eV": 0.0, "states_at_fermi_level_with_spin_orbit_per_eV_per_atom": 1.47, "dimensions_of_bonding": 3, "is_polar": false, "nearest_neighbours_Å": {"Rh–Pt": 2.75, "Pt–Pt": 2.76, "Ru–Pt": 2.76}, "neighbours": {"Ru": "12 Pt (8 at 2.76 and 4 at 2.77 Å) [cuboctahedron]", "Rh": "12 Pt (4 at 2.75, 4 at 2.77 and 4 at 2.78 Å) [cuboctahedron]", "Pt1": "8 Pt at 2.76 Å and 4 Ru at 2.77 Å [cuboctahedron]", "Pt2": "4 Rh at 2.75 Å and 8 Pt at 2.77 Å [cuboctahedron]", "Pt3": "4 Rh at 2.77 Å and 8 Pt at 2.77 Å [cuboctahedron]", "Pt4": "2 Ru at 2.76 Å, 8 Pt (2 at 2.76 and 6 at 2.77 Å) and 2 Rh at 2.78 Å [cuboctahedron]"}, "shortest_distances_of_other_pairs_Å": {"Rh–Rh": 3.88, "Ru–Ru": 3.91, "Ru–Rh": 3.92}, "lowest_mixture_of_other_formulas": [{"formula": "RhPt4", "space_group": "I4/m", "share_of_atoms": 0.833, "formation_energy_eV_per_atom": -0.02, "structure_is_from": "Alexandria"}, {"formula": "RuPt", "space_group": "P4/nmm", "share_of_atoms": 0.167, "formation_energy_eV_per_atom": -0.037, "structure_is_from": "Alexandria"}], "energy_above_that_mixture_meV_per_atom": 24}, "structure": {"cell": {"a": 3.914, "c": 11.71}, "sites": [["Ru", "1a", 0, 0, 0], ["Rh", "2g", 0, 0, 0.3345], ["Pt", "1c", 0.5, 0.5, 0], ["Pt", "2e", 0, 0.5, 0.5], ["Pt", "2h", 0.5, 0.5, 0.3328], ["Pt", "4i", 0, 0.5, 0.1656]], "relaxed_in": "r²SCAN", "before_relaxation": {"source": "a calculated one from the Alexandria database", "space_group": "P4/mmm", "cell": {"a": 3.936, "c": 11.823}, "sites": [["Ru", "1a", 0, 0, 0], ["Rh", "2g", 0, 0, 0.3334], ["Pt", "1c", 0.5, 0.5, 0], ["Pt", "2e", 0, 0.5, 0.5], ["Pt", "2h", 0.5, 0.5, 0.3327], ["Pt", "4i", 0, 0.5, 0.1648]]}}, "run_times": {"relaxation_and_ground_state": ["The learned potential PET-MAD, first guess at the structure, which DFT may not use (12 atoms): 11 s on 4 vCPUs (Intel Xeon).", "r²SCAN single point, 3 runs (12 atoms): from 22 s (50 k-points, spin-polarised) to 40 s (256 k-points, spin-polarised, light settings) on 4 vCPUs (Intel Xeon), summing to 84 s.", "r²SCAN single point, 9 runs (spin-polarised): from 11 s (12 atoms, 486 k-points) to 41 s (24 atoms, 128 k-points, light settings) on 16 vCPUs, summing to 4.0 min.", "r²SCAN relaxation, 4 runs (spin-polarised, 4 steps): from 18 s (12 atoms, 486 k-points) to 1.7 min (24 atoms, 120 k-points) on 16 vCPUs, summing to 3.4 min.", "r²SCAN single point with band energies (24 atoms, 270 k-points, bands at 120 k-points, spin-polarised): 3.0 min on 16 vCPUs (Intel Xeon).", "r²SCAN single point with density of states (24 atoms, 48 k-points, 384-point k-mesh for the density of states, spin-polarised): 68 s on 16 vCPUs (Intel Xeon).", "r²SCAN+SOC single point with density of states (24 atoms, 48 k-points, 384-point k-mesh for the density of states): 5.0 min on 16 vCPUs (Intel Xeon).", "Together these used 4.5 vCPU-hours."]}}